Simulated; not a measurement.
{"formula": "Cu2AsPO7", "space_group": "Cm", "property": "dielectric response", "method": {"name": "r²SCAN finite displacements for the vibrations and the Born charges, by forces and Berry phases, and HSE06 perturbation theory for the electronic permittivity, at 0 K, in its magnetic order", "program": "dft", "known_error": "In our tests of this method on magnetic insulators in which HSE06 gave a value, most of them with a U, the electronic permittivity was typically 5% from the measured one (12 crystals, whose mean errors reached 10%), and the static one typically 7% (15, many measured at room temperature, whose mean errors reached 21%)."}, "notes": ["Perturbation theory here doesn't take r²SCAN with spin, so the electronic permittivity is HSE06's, on the same structure.", "The indices and the reflectance, at normal incidence, hold well below the gap and above the vibrations, and the polarisability is by Clausius and Mossotti's relation. A single permittivity is a mean over directions, and the single index and the reflectance follow from the mean electronic permittivity. The principal indices are listed lowest first, and the birefringence is their spread.", "Tensors have x along a and y in the plane of a and b, and a Born tensor is that of the atom at its site's listed position, with a row for each direction of the field. An element's sites are numbered in the structure's order.", "The listed frequencies are harmonic, at Γ and transverse, with each degenerate set given once. Stability away from Γ wasn't calculated.", "The static permittivity is for a cell that keeps its shape, so it leaves out any part from a piezoelectric strain.", "The remaining notes are on the crystal's structure and ground state.", "r²SCAN can choose the wrong magnetic order, or give one to a crystal that really has none."], "caution": "Some of these results are doubtful; see the notes after them.", "structure": {"cell": {"a": 7.025, "b": 8.171, "c": 4.745, "beta": 110.49}, "sites": [["Cu", "4b", 0, 0.1883, 0], ["As", "2a", 0.2862, 0, 0.6174], ["P", "2a", 0.6919, 0, 0.4362], ["O", "2a", 0.1159, 0, 0.2643], ["O", "2a", 0.5248, 0, 0.5888], ["O", "2a", 0.8909, 0, 0.7189], ["O", "4b", 0.1814, 0.3455, 0.2572], ["O", "4b", 0.2756, 0.169, 0.8086]], "relaxed_in": "r²SCAN", "starting_structure": "a calculated one from the Open Quantum Materials Database"}, "values": {"static_permittivity": 8.62, "electronic_permittivity": 3.28, "ionic_permittivity": 5.33, "refractive_index": 1.81, "principal_refractive_indices": [1.718, 1.85, 1.863], "birefringence": 0.146, "reflectance_below_the_gap": 0.083, "electronic_polarisability_Å3_per_formula_unit": 13.2, "static_permittivity_tensor": [[7.79, 0, -2.23], [0, 8.34, 0], [-2.23, 0, 9.73]], "electronic_permittivity_tensor": [[3.06, 0, 0.2], [0, 3.47, 0], [0.2, 0, 3.32]], "born_charges_e": [{"site": "Cu", "mean": 2.21, "tensor": [[1.83, -0.03, 0.26], [-0.22, 2.7, 0.08], [0.29, 0.01, 2.1]]}, {"site": "As", "mean": 3.98, "tensor": [[3.86, 0, 0.4], [0, 3.85, 0], [-0.22, 0, 4.24]]}, {"site": "P", "mean": 4.23, "tensor": [[4.05, 0, -0.04], [0, 4.17, 0], [0.05, 0, 4.46]]}, {"site": "O1", "mean": -1.8, "tensor": [[-1.18, 0, -0.56], [0, -1.67, 0], [-0.5, 0, -2.56]]}, {"site": "O2", "mean": -2.05, "tensor": [[-3.73, 0, 0.9], [0, -1.05, 0], [0.76, 0, -1.36]]}, {"site": "O3", "mean": -1.94, "tensor": [[-1.69, 0, -0.87], [0, -1.67, 0], [-0.81, 0, -2.45]]}, {"site": "O4", "mean": -1.79, "tensor": [[-1.16, -0.1, -0.08], [0.04, -2.43, -0.89], [0, -1.0, -1.78]]}, {"site": "O5", "mean": -1.63, "tensor": [[-1.33, -0.17, -0.09], [-0.1, -2.08, -0.67], [0.07, -0.63, -1.49]]}], "infrared_active_frequencies_cm-1": [44, 93, 96, 131, 149, 176, 191, 203, 263, 287, 288, 310, 337, 360, 376, 386, 399, 444, 458, 499, 513, 577, 622, 814, 840, 858, 943, 1015, 1069, 1137], "permittivity_that_each_adds": [0.45, 1.49, 0.02, 0.25, 0.03, 0.25, 0.02, 0.2, 0.48, 0.09, 0.0, 0.17, 0.15, 0.07, 0.0, 0.15, 0.02, 0.06, 0.35, 0.12, 0.02, 0.09, 0.03, 0.18, 0.09, 0.12, 0.11, 0.12, 0.09, 0.13], "other_optical_frequencies_cm-1": [], "highest_polar_longitudinal_frequency_cm-1": 1212}, "ground_state": {"method": "r²SCAN", "program": "dft", "energy_above_hull_meV_per_atom": 8, "magnetic_order": "antiferromagnetic"}, "notes_on_the_results": {"notes": ["Of the 5.33 that the ions add to the mean permittivity, 1.49 comes from the vibration at 93 cm⁻¹ (kinetic energy 43% Cu and 43% O), 0.48 from that at 263 cm⁻¹ (63% O, 20% Cu and 14% As) and 0.45 from that at 44 cm⁻¹ (72% O and 25% Cu). The polar vibrations' mean frequency, weighted by what each adds and taken over inverse squares, is 109 cm⁻¹.", "The lowest optical vibration's kinetic energy is 72% O and 25% Cu, and the highest one's 60% O and 40% P.", "Where the gap without exact exchange is narrow or closed, as it is here, HSE06's electronic permittivity can be far off.", "For comparison, the crystal was relaxed again and calculated wholly in PBEsol, with a U of 7 eV on Cu. Its volume there is 0.3% smaller. Its gap on the k-mesh is then 2.01 eV. That gives a mean electronic permittivity of 4.09 and a static one of 10.6, with the lowest vibration at 38 cm⁻¹. That relaxation, and any run in PBEsol with phonons or Berry phases, count in this record's times, but not in its values.", "The remaining notes are on the crystal's structure and ground state.", "The crystal's relaxation moved far from the starting structure.", "Without a U, the gap in r²SCAN of a compound with moments on an open d shell can be several times too narrow."]}, "run_times": {"this_property": ["r²SCAN finite-difference Γ-point phonons with their ground state (22 atoms, 108 k-points, spin-polarised): 19 min on 16 vCPUs (Intel Xeon).", "r²SCAN single point with Berry-phase polarisation, 39 runs (22 atoms, 240 k-points, spin-polarised): 37 s to 3.8 min each on 16 vCPUs, summing to 56 min.", "HSE06 single point (22 atoms, 36 k-points, spin-polarised): 47 s on 16 vCPUs (AMD EPYC).", "HSE06 DFPT permittivity and Born charges with their ground state (22 atoms, 36 k-points, further k-points of its own for the field's response, spin-polarised): 8.5 min on 32 vCPUs (Intel Xeon).", "PBEsol+U single point, 4 runs (22 atoms, spin-polarised): from 14 s to 33 s (both of those: 24 k-points, light settings) on 4 vCPUs (Intel Xeon), summing to 1.7 min.", "PBEsol+U single point (22 atoms, 168 k-points, spin-polarised): 15 s on 16 vCPUs (AMD EPYC).", "PBEsol+U search for the lowest filling of the orbitals, 2 runs (22 atoms, 12 k-points, spin-polarised, light settings): 13 to 39 s each on 4 vCPUs (Intel Xeon).", "PBEsol+U relaxation (22 atoms, 40 k-points, spin-polarised, 8 steps): 48 s on 16 vCPUs (Intel Xeon).", "PBEsol+U single point with band energies, 3 runs (22 atoms, 168 k-points, spin-polarised): from 15 s (bands at 10 k-points) to 29 s (bands at 109 k-points) on 16 vCPUs (AMD EPYC), summing to 64 s.", "PBEsol+U DFPT Γ-point phonons, permittivity and Born charges with their ground state (22 atoms, 60 k-points, further k-points of its own for the field's response, spin-polarised): 4.3 min on 16 vCPUs (Intel Xeon).", "Together these used 27 vCPU-hours."]}}